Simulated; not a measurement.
{"formula": "ZnSnAs2", "space_group": "I-42d", "property": "sound speeds, the Debye temperature, and rough estimates of the thermal conductivity", "method": {"name": "Christoffel's equation for sound, starting from the crystal as relaxed in SCAN", "program": "VASP 6.6.1", "run_in": "SCAN", "by_quantity": ["Debye temperature, longitudinal speed of sound, transverse speed of sound: SCAN, from the elastic constants"], "in_general": "The elastic constants, from strained cells in the ground state's own method, give the speeds and the Debye temperature. Cahill's model gives the conductivity of a glass, and Slack's formula a rough one for the crystal, with no scattering calculated and the anharmonicity guessed from Poisson's ratio. In our test on 51 measured crystals, with r²SCAN's elastic constants, Slack's was typically off by a factor of 2.6, either way. The ground state's own program gives the stresses. Our own scripts fit the elastic constants to them, and apply the published formulas."}, "structure": {"cell": {"a": 5.849, "c": 11.746}, "sites": [["Zn", "4a", 0, 0, 0], ["Sn", "4b", 0, 0, 0.5], ["As", "8d", 0.2247, 0.25, 0.125]], "relaxed_in": "SCAN", "starting_structure": "a measured one from the Crystallography Open Database"}, "values": {"longitudinal_sound_speed_of_a_polycrystal_in_km/s": 4.46, "shear_sound_speed_of_a_polycrystal_in_km/s": 2.54, "Debye_mean_of_the_sound_speeds_in_km/s": 2.8, "highest_sound_speed_in_any_direction_in_km/s": 4.75, "lowest_sound_speed_in_any_direction_in_km/s": 2.05, "acoustic_impedance_of_a_polycrystal_in_MRayl": 24.6, "Debye_temperature_from_the_elastic_constants_in_K": 284, "least_lattice_thermal_conductivity_at_300_K_by_Cahill's_model_in_W/(m_K)": 0.58, "lattice_thermal_conductivity_at_300_K_by_Slack's_formula_in_W/(m_K)": 6.2}, "notes_on_the_results": {"notes": ["Sound, from the elastic constants by VASP's SCAN: in a polycrystal 4.46 km/s lengthwise and 2.54 in shear, from a bulk modulus of 62.2 GPa, a shear modulus of 35.6 GPa and a density of 5.52 g/cm³. Its acoustic impedance is 24.6 MRayl.", "The three waves' speeds in km/s are 4.11, 2.91 and 2.90 along a; 4.16, 2.91 and 2.91 along c. Over all directions they range from 2.05 to 4.75.", "Debye temperature: 284 K, from a mean speed of 2.80 km/s, which is over the single crystal's directions and weights the slowest waves most.", "Cahill's model gives 0.58 W/(m K) at 300 K for the conductivity that its lattice would have as a glass, which is roughly the least that it could have.", "Slack's formula gives 6.2 W/(m K) at 300 K, for 8 atoms in the primitive cell and a Grüneisen parameter of 1.55, which is only guessed from Poisson's ratio, 0.26. No scattering of phonons was calculated."]}, "run_times": {"this_calculation": ["The learned potential PET-OMat, finite-difference Hessian to precondition DFT's relaxation, 4 runs (8 atoms): 10 to 11 s each on 4 vCPUs (AMD EPYC), summing to 41 s.", "VASP, SCAN relaxation in a fixed cell for the elastic constants, 4 runs (8 atoms, 12×12×12 k-mesh): from 17 min (2 steps) to 89 min (6 steps) on 32 vCPUs, summing to 3.4 h.", "Together these used 110 vCPU-hours."]}}